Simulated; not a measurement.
{"formula": "LaYGeS", "space_group": "R3m", "property": "plasma frequency and Fermi velocity", "method": {"name": "r²SCAN+rVV10", "program": "The DFT code and BoltzTraP2 26.3.1", "known_error": "In our tests on 28 metals, its plasma frequencies missed the measured ones by 13% in the median and were mostly too high, most of all in the magnets Fe and FeSn, at 1.7 and 2.6 times the measured."}, "notes": ["BoltzTraP2 interpolated the bands from 1513 irreducible k-points. The sums over the Fermi surface are at 300 K, without spin–orbit coupling. The plasma frequency is Drude's, unscreened. All electrons are taken to have one mean free path λ, which isn't calculated. Correlations that make electrons heavier are left out."], "values": {"plasma_frequency_eV": 2.04, "rms_fermi_velocity_1e5_m_per_s": 4.48, "resistivity_times_mean_free_path_1e-16_ohm_m2": 56.0, "lowest_plasma_frequency_eV": 1.76, "highest_plasma_frequency_eV": 2.17, "resistivity_times_mean_free_path_along_best_axis_1e-16_ohm_m2": 49.4, "resistivity_times_mean_free_path_along_worst_axis_1e-16_ohm_m2": 76.2}, "structure": {"cell": {"a": 4.177, "c": 20.433}, "sites": [["La", "3a", 0, 0, 0], ["Y", "3a", 0, 0, 0.5013], ["Ge", "3a", 0, 0, 0.2466], ["S", "3a", 0, 0, 0.7559]], "relaxed_in": "r²SCAN+rVV10", "starting_structure": "a calculated one from the Alexandria database"}, "ground_state": {"method": "r²SCAN+rVV10", "program": "dft", "energy_above_hull_meV_per_atom": 58, "magnetic_order": "none"}, "notes_on_the_results": {"notes": ["The plasma frequency is 2.17 eV in the ab plane and 1.76 along c, with a root mean square of 2.04. On their own k-mesh, these sums have 0.21 states per eV and atom at the Fermi level.", "The resistivity times λ is 49.4 × 10⁻¹⁶ Ω m² in the ab plane and 76.2 along c, with a harmonic mean of 56.0."]}, "run_times": {"this_property": ["r²SCAN+rVV10 single point with band energies, 5 runs (4 atoms, 500 k-points): from 9 s (bands at 98 k-points) to 23 s (bands at 320 k-points) on 4 vCPUs (AMD EPYC), summing to 72 s.", "r²SCAN+rVV10 single point with band energies, 2 runs (4 atoms, 500 k-points): 8 s (bands at 512 k-points) and 18 s (bands at 1,513 k-points) on 16 vCPUs (AMD EPYC).", "BoltzTraP2, band interpolation and Boltzmann transport, 4 runs (4 atoms, 3 bands): from 4 s (98 irreducible k-points) to 14 s (1,513 irreducible k-points) on 4 vCPUs (AMD EPYC), summing to 27 s.", "Together these used 14 vCPU-minutes."]}}